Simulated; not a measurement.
{"material": "amorphous Si₇₈C₂₂ at 2.298 g/cm³", "family": "covalent amorphous films", "design": {"base": "Si", "second": "C", "second_percent": 22, "third": null, "third_percent": 0, "fourth": null, "fourth_percent": 0, "packing": 95}, "nominal_atomic_percent": {"C": 22.0, "Si": 78.0}, "method": "One cell of this glass, which learned potentials quenched from the melt and DFT then relaxed. One cell's values scatter about the glass's. Springs hindered gas molecules from forming while it was hot, and where there is Si they also hinder any O from bonding to C or H. The density is an input. So fast a quench leaves far more dangling bonds than a real film has, and the composition may really crystallise or unmix. VASP then calculated the cells in r²SCAN+rVV10 at one k-point, without spin. A cell counts as relaxed if no force is over 0.15 eV/Å. A learned potential proposes how the ions follow a strain or a field, and directions in which it slides are pinned. That can leave one cell's modulus a fifth too high. The moduli are Voigt's averages, an upper bound. Neighbours are counted within 0.4 Å of the sum of their covalent radii but not across four-membered rings, and their means are over the atoms other than hydrogen. The mean bond length averages each kind of bond's median, and leaves out bonds to hydrogen. The formation energy is from the elements' crystals and molecules, whose runs had their own cutoff and k-meshes, with no correction. The electrons' responses are plain r²SCAN's. The spectrum is of independent electrons on a finer mesh, with the empty bands raised by HSE06's shift. The index is at 633 nm, from ε∞ in a finite field, with that spectrum's dispersion. A defect's absorption can pull a cell's index below √ε∞.", "check_against_measurements": {"summary": "Against measurements on deposited films, at their measured densities, this method's mean error, and its root-mean-square error in a change, were: Young's modulus 15% high and 31% (9 cases, and 4 with no value); index 31% high and 76% (10 cases, and 7 with no value); dielectric constant κ 4% low and 23% (13 cases, and 1 with no value). Over amorphous materials of all sorts, they were 1% high and 2% for 50 bond lengths, and 1% high and 13% for 53 coordination numbers. The index did no better than predicting no change. No formation energy or thermal conductivity was compared.", "properties": {"Young's modulus": {"bar": "missed, with an error in a change of 31%, against a bar of 22% and 143% for predicting no change", "least_change_taken_as_resolved": "37%"}, "dielectric constant κ": {"bar": "missed, with an error in a change of 23%, against a bar of 15% and 40% for predicting no change", "least_change_taken_as_resolved": "27%"}, "mean bond length": {"bar": "missed, with an error in a change of 2.7% among films, against a bar of 2% and 22% for predicting no change", "least_change_taken_as_resolved": "4%"}, "mean coordination number": {"bar": "missed, with an error in a change of 13% (15% among films), against a bar of 10% and 69% for predicting no change", "least_change_taken_as_resolved": "17%"}}, "failed": {"refractive index": "an error in a change of 76%, against a bar of 3.5% and 18% for predicting no change"}}, "doubts": ["Its gap in r²SCAN is under 0.25 eV on the spectrum's finer mesh, and defect levels often inflate such a cell's ε∞, which here is 14.4."], "atoms_in_the_cell": {"C": 22, "Si": 78}, "density_g_per_cm3": 2.298, "youngs_modulus_gpa": 127.901, "mean_coordination": 3.98, "mean_bond_length_angstrom": 2.193, "formation_energy_ev_per_atom": 0.288, "pressure_gpa": -4.435, "static_dielectric_constant": 18.881, "refractive_index": 3.558, "bulk_modulus_gpa": 68.516, "shear_modulus_gpa": 53.791, "electronic_dielectric_constant": 14.415, "hse06_gap_between_levels_at_gamma_ev": 0.526, "failures": [], "structure_from_the_learned_potential": {"cubic_cell_side_angstrom": 12.105, "positions_angstrom": {"C": [[6.63, 7.41, 2.567], [0.802, 1.672, 2.262], [7.632, 7.338, 11.735], [11.025, 9.893, 9.91], [7.335, 4.815, 10.073], [10.37, 2.296, 0.68], [8.165, 0.438, 1.392], [9.377, 0.375, 10.541], [5.369, 6.693, 9.626], [8.376, 7.527, 8.821], [7.471, 2.425, 11.158], [10.11, 9.59, 7.433], [8.417, 9.878, 3.157], [10.74, 11.727, 2.592], [11.921, 12.028, 11.9], [6.938, 4.709, 1.083], [9.432, 9.976, 0.3], [7.872, 9.963, 9.868], [4.484, 4.157, 11.527], [2.458, 6.321, 10.247], [6.356, 10.021, 0.753], [4.552, 6.591, 0.584]], "Si": [[0.144, 1.264, 10.551], [1.802, 8.345, 7.29], [4.979, 8.393, 8.934], [4.983, 1.394, 1.003], [5.087, 1.511, 5.638], [1.144, 5.967, 6.933], [10.473, 0.95, 9.022], [8.856, 1.463, 12.017], [3.495, 2.526, 11.685], [11.385, 1.832, 5.433], [7.123, 9.01, 8.453], [0.998, 10.653, 0.306], [1.366, 6.925, 1.686], [11.264, 10.786, 8.204], [9.487, 9.109, 9.099], [5.247, 9.409, 5.131], [9.193, 11.0, 1.84], [7.752, 9.272, 11.667], [3.637, 7.884, 1.601], [8.699, 3.552, 10.088], [0.907, 6.514, 11.363], [7.677, 11.784, 10.209], [6.849, 9.24, 2.402], [6.411, 6.557, 0.926], [1.41, 10.884, 7.285], [7.053, 4.989, 5.018], [9.268, 6.514, 7.494], [12.056, 3.016, 3.394], [7.238, 6.634, 10.031], [6.759, 1.73, 9.463], [1.886, 4.8, 2.687], [4.734, 5.998, 5.539], [6.736, 3.987, 8.472], [8.714, 5.102, 1.672], [9.546, 8.398, 3.816], [11.693, 8.355, 2.614], [11.674, 3.214, 11.757], [3.198, 11.612, 8.822], [0.208, 10.619, 2.592], [9.553, 8.461, 6.143], [4.045, 4.862, 1.25], [10.337, 2.933, 7.42], [8.308, 1.641, 2.965], [4.78, 1.34, 8.136], [2.923, 2.903, 8.238], [1.561, 2.947, 1.06], [4.379, 9.996, 0.691], [11.06, 5.266, 10.655], [9.413, 6.578, 12.075], [2.864, 2.484, 5.901], [5.022, 7.637, 3.578], [4.18, 5.981, 10.944], [7.936, 11.074, 4.584], [1.733, 0.235, 3.204], [5.468, 11.616, 4.299], [8.068, 6.53, 3.441], [4.081, 8.112, 6.742], [3.988, 11.842, 2.359], [10.627, 8.525, 0.547], [1.356, 0.639, 5.555], [8.387, 4.408, 6.87], [0.189, 8.949, 10.923], [2.639, 5.273, 8.616], [11.201, 5.177, 8.162], [4.925, 5.595, 8.114], [11.457, 0.877, 1.352], [2.343, 1.411, 9.907], [10.42, 11.086, 11.209], [5.759, 3.491, 2.089], [7.389, 9.454, 6.182], [9.929, 3.218, 2.239], [9.91, 0.391, 4.187], [2.144, 8.169, 9.691], [2.577, 4.801, 5.109], [6.685, 11.915, 0.4], [3.743, 9.833, 10.352], [6.478, 3.965, 11.524], [6.553, 2.828, 4.174]]}}, "structure_relaxed_by_dft": {"cubic_cell_side_angstrom": 12.105, "positions_angstrom": {"C": [[6.661, 7.435, 2.532], [0.829, 1.691, 2.238], [7.62, 7.322, 11.729], [11.052, 9.894, 9.912], [7.374, 4.808, 10.091], [10.377, 2.323, 0.663], [8.166, 0.441, 1.376], [9.404, 0.369, 10.516], [5.379, 6.647, 9.621], [8.403, 7.523, 8.83], [7.504, 2.416, 11.15], [10.17, 9.555, 7.43], [8.397, 9.896, 3.143], [10.74, 11.742, 2.571], [11.924, 12.033, 11.896], [6.915, 4.686, 1.089], [9.426, 9.962, 0.288], [7.892, 9.96, 9.837], [4.498, 4.133, 11.486], [2.438, 6.326, 10.286], [6.351, 10.031, 0.662], [4.509, 6.563, 0.604]], "Si": [[0.138, 1.264, 10.551], [1.775, 8.346, 7.304], [4.991, 8.345, 8.912], [4.984, 1.356, 0.972], [5.058, 1.538, 5.658], [1.174, 5.964, 6.975], [10.504, 0.924, 8.991], [8.885, 1.448, 11.998], [3.493, 2.497, 11.664], [11.387, 1.843, 5.404], [7.127, 8.995, 8.442], [1.096, 10.698, 0.286], [1.33, 6.959, 1.735], [11.289, 10.767, 8.197], [9.514, 9.113, 9.094], [5.215, 9.422, 5.216], [9.193, 10.998, 1.827], [7.738, 9.26, 11.637], [3.591, 7.932, 1.527], [8.749, 3.574, 10.102], [0.864, 6.538, 11.384], [7.71, 11.778, 10.175], [6.798, 9.292, 2.35], [6.4, 6.556, 0.932], [1.42, 10.911, 7.285], [6.991, 5.035, 5.006], [9.295, 6.507, 7.486], [12.041, 3.034, 3.362], [7.249, 6.62, 10.023], [6.787, 1.717, 9.47], [1.688, 4.819, 2.844], [4.755, 5.902, 5.882], [6.804, 3.94, 8.477], [8.69, 5.103, 1.703], [9.535, 8.408, 3.831], [11.661, 8.387, 2.634], [11.689, 3.235, 11.737], [3.23, 11.613, 8.802], [0.218, 10.631, 2.546], [9.536, 8.454, 6.146], [4.119, 4.771, 1.176], [10.328, 2.96, 7.389], [8.304, 1.646, 2.963], [4.765, 1.371, 8.183], [2.865, 2.866, 8.29], [1.58, 2.997, 1.047], [4.363, 10.004, 0.604], [11.061, 5.258, 10.64], [9.399, 6.554, 12.085], [2.831, 2.476, 5.952], [5.052, 8.027, 3.384], [4.179, 5.977, 10.94], [7.961, 11.076, 4.602], [1.742, 0.228, 3.19], [5.44, 11.63, 4.355], [8.048, 6.549, 3.448], [4.051, 8.093, 6.753], [3.991, 11.826, 2.361], [10.629, 8.516, 0.545], [1.356, 0.634, 5.534], [8.369, 4.451, 6.829], [0.184, 8.964, 10.99], [2.611, 5.216, 8.686], [11.223, 5.185, 8.153], [4.917, 5.408, 8.209], [11.461, 0.882, 1.329], [2.32, 1.345, 9.927], [10.436, 11.088, 11.21], [5.761, 3.416, 2.087], [7.379, 9.456, 6.189], [9.907, 3.227, 2.227], [9.905, 0.383, 4.185], [2.139, 8.179, 9.715], [2.599, 4.809, 5.199], [6.694, 11.915, 0.346], [3.771, 9.83, 10.311], [6.503, 3.949, 11.514], [6.519, 2.847, 4.187]]}}, "run_times": ["melt and quenches on learned NEPs in LAMMPS, and an anneal on PET-MAD-S 1.6, 6 runs (100 atoms): 4,339 to 4,509 s each on 4 vCPUs (AMD EPYC).", "r²SCAN+rVV10 relaxation in VASP, 6 runs (100 atoms): 411 to 1,927 s each on 16 vCPUs (AMD EPYC).", "r²SCAN response to a field in VASP, 3 runs (100 atoms): 807 to 2,002 s each on 16 vCPUs (AMD EPYC, Intel Xeon).", "r²SCAN+rVV10 force constants in VASP, 3 runs (100 atoms): 438 to 610 s each on 16 vCPUs (AMD EPYC, Intel Xeon).", "r²SCAN+rVV10 elastic constants in VASP, 6 runs (100 atoms): 618 to 1,252 s each on 16 vCPUs (AMD EPYC, Intel Xeon).", "HSE06 levels in VASP, 4 runs (100 atoms): 96 to 405 s each on 16 vCPUs (AMD EPYC, Intel Xeon).", "r²SCAN optical spectrum in VASP, 4 runs (100 atoms): 401 to 550 s each on 16 vCPUs (AMD EPYC, Intel Xeon).", "r²SCAN response to a field in VASP, with no result: 37 s on 16 vCPUs (Intel Xeon)."]}